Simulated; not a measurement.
{"formula": "Ba3ZrNb2O9", "space_group": "P-3m1", "property": "band gap", "method": {"name": "HSE06, without phonons or spin–orbit coupling", "program": "dft", "known_error": "In our tests HSE06 left no gap in two magnets that are measured to have one of about 1 eV or more."}, "notes": ["The calculation keeps the crystal's symmetry, so it could miss a gap that needs orbitals or charges to order, or atoms to pair.", "Spin–orbit coupling, which is left out, can open a gap in a partly filled 4d or 5d shell.", "An atomic sphere holds only a third to three quarters of a 4d or 5d ion's spin.", "The remaining notes are on the crystal's structure and ground state.", "Without a U, r²SCAN can turn an insulating oxide or halide with moments into a metal.", "r²SCAN can give a metal moments that are too large, or that the real one lacks, and can choose the wrong order."], "caution": "Some of these results are doubtful; see the notes after them.", "structure": {"cell": {"a": 5.849, "c": 7.158}, "sites": [["Ba", "1a", 0, 0, 0], ["Ba", "2d", "1/3", "2/3", 0.3339], ["Zr", "1b", 0, 0, 0.5], ["Nb", "2d", "1/3", "2/3", 0.8378], ["O", "3e", 0.5, 0, 0], ["O", "6i", 0.1695, 0.8305, 0.6713]], "relaxed_in": "r²SCAN", "starting_structure": "a calculated one, made by putting other elements into a structure from the Materials Project or the Crystallography Open Database and relaxing it with the learned potential PET-OMat"}, "values": {"band_gap_eV": 0.0, "sizes_of_the_largest_moments_within_atomic_spheres_μB": {"Nb": 0.36}}, "ground_state": {"method": "r²SCAN", "program": "dft", "energy_above_hull_meV_per_atom": 13, "band_gap_eV": 0.0, "magnetic_order": "ferromagnetic", "kind_of_order_is_decided_in_this_method": false}, "notes_on_the_results": {"notes": ["Neither spin has a gap at the Fermi level in HSE06.", "HSE06's run for the gap ends with other moments than the ground state's: the net moment per formula unit goes from 0.47 to 1.60 μB.", "The remaining notes are on the crystal's structure and ground state.", "The magnetic order is undecided, since the lowest states are too close to rank with confidence.", "The ground state's Fermi level lies about 0.8 eV above a gap of about 2.9 eV, with 2 electrons between them for every 15 atoms."]}, "run_times": {"this_property": ["HSE06 single point with band energies, 2 runs (15 atoms, 100 k-points, bands at 6 k-points, spin-polarised): 3.3 to 16 min each on 16 vCPUs.", "PBEsol+U single point, 3 runs (15 atoms, 18 k-points, spin-polarised): 6 to 30 s each on 4 vCPUs, summing to 45 s.", "PBEsol+U search for the lowest filling of the orbitals (15 atoms, 18 k-points, spin-polarised, light settings): 1.9 min on 4 vCPUs (Intel Xeon).", "PBEsol+U single point (15 atoms, 18 k-points, spin-polarised): 7 s on 4 vCPUs (AMD EPYC 9R45).", "Together these used 5.3 vCPU-hours."]}}